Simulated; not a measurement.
{"formula": "Eu3VO5(OH)3", "space_group": "P2_1/m", "property": "electric field gradients and quadrupole couplings", "method": {"name": "r²SCAN", "program": "dft", "known_error": "In our tests on 74 crystals, none a known magnet or with a U, 83 quadrupole couplings lay typically 10% from the measured ones, but small ones can be far off, and in four salts with nearly degenerate d orbitals Fe's Mössbauer splittings were mostly 1.6 to 3 times too large."}, "notes": ["The gradients are for atoms at rest. Vzz is the tensor's principal value of largest size. A coupling is the size of eQVzz/h, for the isotope's tabulated quadrupole moment Q (Stone, IAEA, INDC(NDS)-0833, 2021). A site's number counts its element's sites in the structure's order.", "Spin–orbit coupling is left out, which can move the gradients at and beside Eu. In our tests it moved some heavy elements' by next to nothing, and Bi's in Bi₂Se₃ by over half.", "The gradients are those of the magnetic state, whose order, uneven filling of the orbitals or slight distortion can give a site a gradient or an asymmetry that the structure's symmetry forbids. Where it makes a site's atoms differ, the largest is given. An NQR line leaves out the hyperfine field of that order, which would split it.", "Our tests had no ²H. Where water or a CH₃, NH₃ or NH₄ group turns, a measured coupling is an average, and can be far smaller.", "The remaining notes are on the crystal's structure and ground state.", "r²SCAN can make the volume of a compound of divalent Eu 5% too small. It also binds trivalent Eu too weakly, by about 0.6 eV for each Eu atom beyond its usual error, in our test against measurement.", "r²SCAN can choose the wrong magnetic order in a metal."], "caution": "Some of these results are doubtful; see the notes after them.", "values": {"sites": {"Eu1": {"Vzz_1e21_V_per_m2": null}, "Eu2": {"Vzz_1e21_V_per_m2": null}, "V": {"Vzz_1e21_V_per_m2": 4.15, "asymmetry": 0.27, "Vzz_axis": "towards a neighbouring O", "isotope": "51V", "quadrupole_coupling_size_MHz": 5.21, "highest_NQR_line_MHz": 1.11}, "O1": {"Vzz_1e21_V_per_m2": 12.0, "asymmetry": 0.04, "isotope": "17O", "quadrupole_coupling_size_MHz": 7.45, "highest_NQR_line_MHz": 2.23}, "O2": {"Vzz_1e21_V_per_m2": 1.36, "asymmetry": 0.72, "isotope": "17O", "quadrupole_coupling_size_MHz": 0.839, "highest_NQR_line_MHz": 0.232}, "O3": {"Vzz_1e21_V_per_m2": 2.73, "asymmetry": 0.28, "isotope": "17O", "quadrupole_coupling_size_MHz": 1.69, "highest_NQR_line_MHz": 0.499}, "O4": {"Vzz_1e21_V_per_m2": 12.5, "asymmetry": 0.1, "isotope": "17O", "quadrupole_coupling_size_MHz": 7.76, "highest_NQR_line_MHz": 2.32}, "O5": {"Vzz_1e21_V_per_m2": 3.78, "asymmetry": 0.68, "isotope": "17O", "quadrupole_coupling_size_MHz": 2.34, "highest_NQR_line_MHz": 0.654}, "H1": {"Vzz_1e21_V_per_m2": 4.3, "asymmetry": 0.01, "isotope": "2H", "quadrupole_coupling_size_MHz": 0.297, "highest_NQR_line_MHz": 0.223}, "H2": {"Vzz_1e21_V_per_m2": 4.44, "asymmetry": 0.0, "isotope": "2H", "quadrupole_coupling_size_MHz": 0.307, "highest_NQR_line_MHz": 0.23}}}, "structure": {"cell": {"a": 5.58, "b": 10.429, "c": 6.199, "beta": 105.06}, "sites": [["Eu", "2e", 0.2307, 0.25, 0.1953], ["Eu", "4f", 0.3179, 0.0455, 0.7042], ["V", "2e", 0.8128, 0.25, 0.5185], ["O", "2e", 0.4611, 0.25, 0.9072], ["O", "2e", 0.9476, 0.25, 0.7951], ["O", "4f", 0.014, 0.6291, 0.5983], ["O", "4f", 0.2672, 0.0214, 0.0686], ["O", "4f", 0.4445, 0.6333, 0.5361], ["H", "2e", 0.6368, 0.25, 0.9174], ["H", "4f", 0.1516, 0.5403, 0.0987]], "relaxed_in": "r²SCAN", "starting_structure": "a guess, made by putting other elements into another crystal's structure, and relaxing or resizing it with learned potentials"}, "ground_state": {"method": "r²SCAN", "program": "dft", "energy_above_hull_meV_per_atom": 0, "magnetic_order": "ferromagnetic", "kind_of_order_is_decided_in_this_method": false}, "notes_on_the_results": {"notes": ["In 10²¹ V/m², Vzz comes out as +11.8 (asymmetry 0.33) at Eu1 and −10.9 (asymmetry 0.64) at Eu2. That isn't given as a value, since the f shell isn't half full, and this calculation can't be relied on for which of its orbitals are filled.", "By Löwdin's projections, V's d orbitals hold 3.21 electrons, and dxy + dx²−y² − (dxz + dyz)/2 − dz² is −0.10, with z along the axis of Vzz. These counts move charge from anions to cations, so they compare only between sites with like neighbours, and to about 0.03 electron. A positive imbalance makes Vzz more positive, but uneven p orbitals, which aren't counted, often outweigh it.", "At O1, O2, O3, O4, O5, H1 and H2, a coarser mesh of k-points may change the gradient by up to a quarter, or by 0.04 × 10²¹ V/m² where it is small.", "The remaining notes are on the crystal's structure and ground state.", "Its Eu has a moment of about 6 μB, which marks it as trivalent, or nearly so. The real trivalent ion has no moment in its ground state, since its orbital moment, which is left out here, cancels its spin. r²SCAN also puts its one empty majority-spin 4f level at or just above the Fermi level, which closes any real gap or makes it far too narrow.", "The magnetic order is undecided, since the lowest states are too close to rank with confidence.", "The ground state's Fermi level lies less than 0.1 eV above a gap of about 0.4 eV, with 2 electrons between them for every 30 atoms, and about 0.1 eV below a gap of about 0.8 eV, with 4 holes between them for every 30 atoms. r²SCAN puts europium's filled 4f states too high, which often closes a gap, and then makes its magnetic order unreliable. In that functional the crystal's electrons nearly fill whole bands, so the real one may well be a semiconductor."]}, "run_times": {"this_property": ["r²SCAN single point with electric field gradients, 2 runs (30 atoms, spin-polarised): 3.2 min (168 k-points) and 5.8 min (280 k-points) on 16 vCPUs (Intel Xeon).", "r²SCAN single point (30 atoms, 288 k-points, spin-polarised): 2.9 min on 16 vCPUs (AMD EPYC).", "Together these used 3.2 vCPU-hours."]}}